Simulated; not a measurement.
{"formula": "BaPtSn", "space_group": "C2/m", "property": "electric field gradients and quadrupole couplings", "method": {"name": "r²SCAN", "program": "dft", "known_error": "These runs use's own PAW data, which differ from the ground state's."}, "notes": ["The gradients are for atoms at rest. Vzz is the tensor's principal value of largest size. A coupling is the size of eQVzz/h, for the isotope's tabulated quadrupole moment Q (Stone, IAEA, INDC(NDS)-0833, 2021).", "Spin–orbit coupling is left out, which can move the gradients at and beside Pt and Sn. In our tests it moved some heavy elements' by next to nothing, and Bi's in Bi₂Se₃ by over half.", "We haven't compared a gradient at Pt with measurement, so the known error doesn't cover it."], "caution": "Some of these results are doubtful; see the notes after them.", "values": {"sites": {"Ba": {"Vzz_1e21_V_per_m2": -7.05, "asymmetry": 0.11, "isotope": "137Ba", "quadrupole_coupling_size_MHz": 40.2, "highest_NQR_line_MHz": 20.2}, "Pt": {"Vzz_1e21_V_per_m2": 33.3, "asymmetry": 0.52, "Vzz_axis": "at 79° to its shortest bond (to Sn)"}, "Sn": {"Vzz_1e21_V_per_m2": 15.3, "asymmetry": 0.8}}}, "structure": {"cell": {"a": 12.523, "b": 4.692, "c": 6.08, "beta": 99.7}, "sites": [["Ba", "4i", 0.1182, 0, 0.3278], ["Pt", "4i", 0.2044, 0, 0.8747], ["Sn", "4i", 0.3978, 0, 0.1662]], "relaxed_in": "r²SCAN", "starting_structure": "a calculated one from the Alexandria database"}, "ground_state": {"method": "r²SCAN", "program": "dft", "energy_above_hull_meV_per_atom": 62, "magnetic_order": "none"}, "notes_on_the_results": {"notes": ["By Löwdin's projections in the DFT code, Pt's d orbitals hold 9.11 electrons, and dxy + dx²−y² − (dxz + dyz)/2 − dz² is −0.14, with z along the axis of Vzz. These counts move charge from anions to cations, so they compare only between sites with like neighbours, and to about 0.03 electron. A positive imbalance makes Vzz more positive, but uneven p orbitals, which aren't counted, often outweigh it.", "The gradient at Pt is what is left of large parts that cancel.", "At Ba and Sn, a coarser mesh of k-points may change the gradient by up to a quarter, or by 0.04 × 10²¹ V/m² where it is small.", "Where the asymmetry is near 1, Vzz's sign and axis say little.", "The remaining notes are on the crystal's structure and ground state.", "The crystal lies 62 meV per atom above another structure of this formula, one built by analogy with a form of BaPtGe, in space group P2_13."]}, "run_times": {"this_property": ["r²SCAN single point with electric field gradients (6 atoms, 2,400 k-points): 46 s on 16 vCPUs (Intel Xeon).", "r²SCAN single point with electric field gradients on a coarser k-mesh as a check (6 atoms, 1,200 k-points): 83 s on 4 vCPUs (Intel Xeon).", "r²SCAN single point (6 atoms, 576 k-points): 44 s on 4 vCPUs (Intel Xeon).", "Together these used 21 vCPU-minutes."]}}